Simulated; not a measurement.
{"formula": "CaZrGeO5", "space_group": "P-1", "property": "point defect", "of": {"defect": "Li on Ca's site"}, "method": {"name": "DD-RSH-CAM supercell at one k-point, with the atoms held where r²SCAN left them after a search in PBEsol, and corrected for its size", "program": "VASP 6.6.1, with our DFT code for the band gap and the permittivities, and pydefect 0.10.1 for the correction", "known_error": "Four deep acceptors' levels were 0.4 to 1.2 eV deeper than measured."}, "notes": ["Charges from +3 to −1 were calculated, in a supercell of 80 atoms whose images lie 10.5 Å apart. There, at one mean-value k-point, away from Γ, VASP relaxed 15 defect structures with PBEsol, and then, with r²SCAN, the best at each charge that the defect held. A relaxation stops, often at its first step in the second functional, once it is predicted to gain under 4 meV more in the first or 8 meV in the second, and that gain is counted. One that runs out of steps may have up to 50 meV left. The size correction (after Kumagai and Oba) uses a static permittivity of 13 to 20 by axis.", "VASP then ran DD-RSH-CAM on four of the defect's structures and on the perfect cell, with the atoms held. Those are the states that were stable in r²SCAN or might become so, and the hybrid hasn't tested any other charge. The valence-band top is the perfect cell's highest level, moved by r²SCAN's step from its k-point to the true top, and the gap of 7.3 eV is DD-RSH-CAM's by our DFT code. DD-RSH-CAM's share of exact exchange falls from 100% at short range to 28% at long range, which is the inverse of the crystal's electronic permittivity, and is half way between at 0.3 Å. Where a band edge is made of d levels whose shell isn't full, DD-RSH-CAM's gap can be far too wide: by 1 to 3 eV in the monoxides from MnO to NiO (Liu et al., 2020, J. Phys.: Condens. Matter 32, 015502). In our tests it is 0.7 eV too wide in TiO₂, whose shell is empty, and in LiCoO₂, whose cobalt has no moment, it is 6.5 eV where HSE06 gives 4.2.", "Only the nearest neighbours are listed, so longer bonds may be left out.", "The remaining notes are on the crystal's structure and ground state.", "The gap in r²SCAN is typically 20 to 30% too narrow, by our tests."], "caution": "Some of these results are doubtful; see the notes after them.", "values": {"host_band_gap_eV": 7.32, "stable_charges": null, "transition_levels": [{"charges": "+2/0", "above_valence_band_eV": null, "below_conduction_band_eV": null}, {"charges": "0/-1", "above_valence_band_eV": 2.69, "below_conduction_band_eV": 4.63}]}, "structure": {"cell": {"a": 5.579, "b": 5.79, "c": 7.469, "alpha": 104.42, "beta": 101.78, "gamma": 107.29}, "sites": [["Ca", "2i", 0.3462, 0.6811, 0.2052], ["Zr", "1a", 0, 0, 0], ["Zr", "1b", 0, 0, 0.5], ["Ge", "2i", 0.3148, 0.6747, 0.7508], ["O", "2i", 0.0734, 0.6627, 0.8728], ["O", "2i", 0.1028, 0.9303, 0.2509], ["O", "2i", 0.2829, 0.3748, 0.6045], ["O", "2i", 0.3112, 0.891, 0.6251], ["O", "2i", 0.3975, 0.2459, 0.0567]], "relaxed_in": "r²SCAN", "starting_structure": "a calculated one from the Materials Project"}, "ground_state": {"method": "r²SCAN", "program": "our DFT code", "energy_above_hull_meV_per_atom": 10, "magnetic_order": "none"}, "notes_on_the_results": {"notes": ["At a charge of +1 it was run only without spin, between two states that have spin. So a lower state there may have been missed, and the level that skips it isn't settled.", "As the Fermi level rises through the gap, the defect's charge seems to go from +2 to 0, then −1. (+2/0) isn't settled, and came out 1.73 eV above the valence-band top and 5.60 eV below the conduction-band bottom. It takes more than one electron at once (negative U), and there the charge +1 lies 0.19 eV higher. (0/−1) lies 2.69 eV above the valence-band top and 4.63 eV below the conduction-band bottom.", "Counting from the valence-band top, the study from r²SCAN's energies, in HSE06's gap of 5.7 eV, has (+2/0) unsettled at 0.61 eV; (0/−1) at 1.46 eV. That puts (0/−1) 4.21 eV below HSE06's conduction-band bottom. That study's energy at a charge of 0 isn't plain r²SCAN's, whose self-interaction tends to spread a carrier. The trapped hole's energy is taken from its orbital, as calculated in the same structure without that carrier.", "At a charge of −1, it has 4 O at 2.02 to 2.25 Å, where Ca had 7 O at 2.27 to 2.69 Å (of which 4 O are now 3.05 to 3.69 Å away), and lies 1.1 Å off the site. At a charge of 0, with one unpaired electron and 87% of the atoms' spin on one O, it has 4 O at 2.02 to 2.09 Å, where Ca had 7 O at 2.27 to 2.69 Å (of which 4 O are now 3.08 to 3.84 Å away), and lies 1.2 Å off the site. At a charge of +2, with one unpaired electron and 94% of the atoms' spin on two O, it has 4 O at 1.96 to 2.25 Å, where Ca had 7 O at 2.27 to 2.69 Å (of which 4 O are now 2.66 to 4.05 Å away), and lies 1.3 Å off the site, and 2 O atoms have moved 0.8 to 1.0 Å off their sites, and two O have formed a bond of 1.36 Å.", "At a charge of +2, DD-RSH-CAM leaves a force of 3.2 eV/Å, net of any in the perfect cell, on an atom, so that state might gain up to some tenths of an eV by relaxing. With self-interaction taken out, the study in r²SCAN traps a hole 1.46 eV from the valence-band top, at a charge of 0. Methods can differ by half an eV or more on such a carrier, even on one structure."]}, "run_times": {"this_property": ["Our DFT code, r²SCAN DFPT permittivity and Born charges with their ground state (16 atoms, 48 k-points, further k-points of its own for the field's response): 18 s on 16 vCPUs (AMD EPYC).", "Our DFT code, RPA@r²SCAN dielectric matrix at one q-point with its ground state (16 atoms, 4 k-points, 888 empty bands, 150 eV screening cutoff): 23 s on 16 vCPUs (AMD EPYC).", "Our DFT code, DD-RSH-CAM single point (16 atoms, 36 k-points): 68 s on 16 vCPUs (AMD EPYC).", "Our DFT code, DD-RSH-CAM's screened stand-in single point with band energies (16 atoms, 36 k-points, bands at 2 k-points): 89 s on 16 vCPUs (AMD EPYC).", "Our DFT code, r²SCAN single point (16 atoms, 48 k-points): 13 s on 4 vCPUs (AMD EPYC).", "Our DFT code, HSE06 single point with band energies (16 atoms, 36 k-points, bands at 2 k-points): 76 s on 16 vCPUs (AMD EPYC).", "Our DFT code, r²SCAN single point with band energies (16 atoms, 120 k-points, bands at 4 k-points): 9 s on 16 vCPUs (AMD EPYC).", "Our DFT code, r²SCAN DFPT Γ-point phonons, permittivity and Born charges with their ground state (16 atoms, 48 k-points, further k-points of its own for the field's response): 41 s on 16 vCPUs (AMD EPYC).", "pydefect, finite-size charge corrections, 30 runs: 2 to 5 s each on 4 vCPUs (AMD EPYC), summing to 86 s.", "Its runs, timed or not, include those on the perfect crystal, and the semilocal search for the defect's structures."]}}